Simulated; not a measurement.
{"formula": "In24Sn5", "space_group": "I-43m", "property": "relaxed structure and formation energy", "method": {"name": "r²SCAN", "program": "dft", "known_error": "On alloys and other crystals with few anions or none in our tests, it missed measured formation enthalpies by 0.05 eV per atom and volumes by 1.5% on average. Its competing phases and elements may have used any of our builds. Put on one zero, their energies agreed within 0.13 meV per atom in nine of ten, but about one magnetic run in fifty ended in another state."}, "notes": ["A learned potential took the relaxation's first steps, and DFT finished it. No distortion of lower symmetry was looked for, except any that an order of spins or orbitals brings, so the crystal may be unstable against one.", "The hull is built from a list of measured and predicted phases of these elements, in the same method. Most of those were relaxed by a learned potential and then loosely by DFT, which in a few left the potential's cell as it was.", "The states at the Fermi level are averaged over about 0.1 eV.", "A label such as In1 counts that element's sites, in the structure's order.", "The formation energy is relative to tetragonal In and grey Sn.", "Our list of phases has no other structure of this formula, so none was compared.", "r²SCAN puts grey tin, the reference for Sn, about 0.1 eV per atom too far below white tin, the metal (against the real difference in Mehl et al., arXiv:2010.07168). So a metal's formation energy can be about 0.1 eV too high for each Sn atom, as our fit to measured intermetallics also finds, with a wide scatter. That changes its energy above the hull only where elemental Sn is a competing phase."], "structure": {"cell": {"a": 11.604}, "sites": [["In", "24g", 0.0982, 0.0982, 0.2921], ["In", "24g", 0.1377, 0.1377, 0.56], ["Sn", "2a", 0, 0, 0], ["Sn", "8c", 0.3484, 0.3484, 0.3484]], "relaxed_in": "r²SCAN", "before_relaxation": {"source": "a calculated one from the Alexandria database", "space_group": "I-43m", "cell": {"a": 11.704}, "sites": [["In", "24g", 0.0964, 0.0964, 0.2888], ["In", "24g", 0.1376, 0.1376, 0.5555], ["Sn", "2a", 0, 0, 0], ["Sn", "8c", 0.3422, 0.3422, 0.3422]]}}, "values": {"formation_energy_eV_per_atom": 0.049, "energy_above_hull_meV_per_atom": 65, "cohesive_energy_eV_per_atom": 2.5, "band_gap_eV": 0.0, "states_at_fermi_level_per_eV_per_atom": 0.47, "unenhanced_sommerfeld_coefficient_mJ_per_K2_per_mol_of_atoms": 1.11, "density_g_per_cm3": 7.12, "volume_Å3_per_atom": 26.94, "magnetic_order": "none", "formation_energy_with_spin_orbit_eV_per_atom": 0.049, "band_gap_with_spin_orbit_eV": 0.0, "states_at_fermi_level_with_spin_orbit_per_eV_per_atom": 0.48, "dimensions_of_bonding": 3, "is_polar": false, "nearest_neighbours_Å": {"Sn–Sn": 3.05, "In–In": 3.18}, "neighbours": {"In1": "8 In at 3.18 to 3.26 Å and 2 Sn at 3.38 Å", "In2": "11 In at 3.18 to 3.59 Å and 1 Sn at 3.35 Å", "Sn1": "4 Sn at 3.05 Å [tetrahedron]", "Sn2": "1 Sn at 3.05 Å and 9 In (3 at 3.35 and 6 at 3.38 Å)"}, "lowest_mixture_of_other_formulas": [{"formula": "In", "space_group": "Cmce", "share_of_atoms": 0.828, "formation_energy_eV_per_atom": -0.019, "lies_below_the_elements_reference": true, "structure_is_by_analogy": true}, {"formula": "Sn", "share_of_atoms": 0.172}], "energy_above_that_mixture_meV_per_atom": 65}, "notes_on_the_results": {"notes": ["The values with spin–orbit coupling rest on a further run, with no atom moved. All the others leave it out. The coupling's change in the states at the Fermi level is only rough, above all near a band's edge, since its tetrahedra aren't corrected for the bands' curvature.", "No moments survive from a start with parallel spins."]}, "run_times": {"relaxation_and_ground_state": ["The learned potential PET-MAD, first guess at the structure, which DFT may not use (29 atoms): 12 s on 4 vCPUs (AMD EPYC).", "r²SCAN single point, 2 runs (29 atoms): 17 s (4×4×4 k-mesh, light settings) and 23 s (3×3×3 k-mesh, spin-polarised) on 4 vCPUs (AMD EPYC).", "r²SCAN single point (29 atoms, 4×4×4 k-mesh, spin-polarised, light settings): 12 s on 16 vCPUs (AMD EPYC).", "r²SCAN relaxation, 2 runs (29 atoms): 11 s (4×4×4 k-mesh, 4 steps) and 21 s (5×5×5 k-mesh, 5 steps) on 16 vCPUs (AMD EPYC).", "r²SCAN single point with band energies (29 atoms, 4×4×4 k-mesh, bands at 32 k-points): 20 s on 16 vCPUs (AMD EPYC).", "r²SCAN single point with density of states (29 atoms, 3×3×3 k-mesh, 6×6×6 k-mesh for the density of states): 10 s on 16 vCPUs (AMD EPYC).", "r²SCAN+SOC single point with density of states (29 atoms, 3×3×3 k-mesh, 6×6×6 k-mesh for the density of states): 33 s on 16 vCPUs (AMD EPYC).", "Together these used 32 vCPU-minutes."]}}